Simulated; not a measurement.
{"property": "hyperfine couplings of a paramagnetic defect, as ESR and ENDOR would see them", "host": "monoclinic HfO₂", "formula": "HfO2", "defect": "Co on a site of Hf", "symbol": "Co_Hf", "charge": -1, "spin_S": "2", "method": "Every coupling is calculated by DFT, and not measured, in the plane-wave PAW program VASP 6.6.1 (a patched build), with the tensors as in Szász, Hornos, Marsman and Gali (Phys. Rev. B 88, 075202). Each is under its method's name: the screened hybrid HSE06; DD-PBE0, an unscreened hybrid with a share of 1/ε∞ = 0.22 of exact exchange (with ε∞ from r²SCAN in our DFT code); the meta-GGA r²SCAN; or the GGA PBEsol. With less exact exchange a trapped carrier tends to spread further. The cell has 144 sites, on r²SCAN's lattice from our DFT code, with the Γ point alone, a cutoff of 400 eV and the PAW files Co_pv, Hf_sv and O. The starting structure and the spin came from an earlier search over sites, shapes and spins, in r²SCAN and HSE06 in our DFT code. HSE06 relaxed it at that spin, aiming at forces under 0.05 eV/Å. Each method was then made self-consistent at that one structure and spin, from HSE06's orbitals. The contact term includes VASP's perturbative term for the core's polarisation at Co and O, which VASP finds with a GGA's potential in every method. It leaves out the frozen core's polarisation at Hf. No quadrupole coupling is given for Hf, as the field gradient there depends too much on the PAW file or on spin–orbit coupling. No zero-field splitting is given, since this method can't give one for spins on heavier atoms or on separate anions. The calculation is scalar-relativistic, with no spin–orbit coupling, and so has no g shift and no orbital term. It has no vibrations either. Nuclear spins, moments and abundances are from EasySpin's table, after Stone (IAEA INDC(NDS)-0658 and 0650).", "lab_check": "For transition-metal guests' own nuclei, the method missed its check against 28 measured couplings: HSE06's median error in a coupling's size was 39%, with 8 within 30%. DD-PBE0's was 39%, r²SCAN's 51% and PBEsol's 48%. Even the 16 d³ and d⁵ ions of V to Fe, which have little orbital moment, were all too small in size in HSE06, by 30 to 57%. The 5 d⁷ and d⁸ ions of Co, Ni and Cu, whose orbital term is left out, were all too large, by 15 to 216%. For nuclei other than transition-metal guests' own, the method passed its check against 73 measured couplings of 45 centres: HSE06's median error in a coupling's size was 7%, with 65 within 30%. DD-PBE0's was 7%, r²SCAN's 10% and PBEsol's 19%. HSE06's median error in 16 measured quadrupole couplings' sizes was 8%, and 58 of 71 centres had the point group of their source's model. Signs weren't checked, and many of the measured values were read from abstracts or from others' tables. Another 8 measured centres have no finished calculation.", "known_error": "In tests in HSE06 on a few centres, the largest coupling of the atom with the most spin changed by up to 7% in a cell twice as large (5 centres, in SiC, AlN, Si₃N₄ and HfO₂), by up to 3% with a higher cutoff and finer grids (9 centres), and by under 1% when relaxed further (10). In the first two of those tests, weaker couplings changed by up to 11% and 6%. All of those were at the Γ point. For five more centres in smaller cells of InGaZnO₄, In₂O₃ and ZnO, three of them at a mean-value point, the higher cutoff and finer grids changed none by over 4%. In narrower gaps the spin reaches further, and the errors are larger: for Se⁺ in Si, in PBEsol, 512 sites on a mesh changed the nearest Si's coupling by about 20%, and a weaker one by over a factor of two. Each PAW file was tested on a few small radicals or free ions, against all-electron X2C in PySCF in the same functional, with the coupling's operator by our own code. Each isotope below has VASP's error in a for the worst test with s-like spin, and for the worst with pure p or d spin, whose a comes from polarisation alone, where there was such a test. Those errors are percentages of the all-electron HSE06 value, and a positive one lies on the side away from zero. With p or d spin, much of r²SCAN's and PBEsol's difference from HSE06 in a is this error in the core's treatment, so b and the atoms' spins compare the functionals more fairly. The field gradients weren't tested in that way. Quadrupole couplings of B, Zn, Ga, Ge and In may be somewhat off. Searching 47 defects again, with three times the random moves, found a state that was over 0.1 eV lower at 5 of their 154 stable charges (3%), all in oxides.", "definitions": "Couplings are for H = S·A·I, with the state's whole spin S, and include the sign of the isotope's magnetic moment. The isotropic part a is the contact term. The axial part b is half of the dipolar principal value of largest size, so an axial tensor has a + 2b along its axis and a − b across it. At g = 2, 28.0 MHz splits a line by 1 mT. Vzz is the electric field gradient's principal value of largest size, and η is |Vxx − Vyy|/|Vzz|. In the methods other than HSE06, b and Vzz are from the principal values whose axes lie nearest to HSE06's. An atom's spin is the net spin, in electrons, of all the space that is nearer to it than to any other atom, so a vacancy's is shared among its neighbours. The parts by angular momentum are those within its PAW sphere, which misses much of a diffuse orbital and can take in some of a neighbour's. Places are in Å from the defect's middle. They and the axes are in the Cartesian frame of the primitive cell below. A small v is a vacancy.", "notes": ["Spin lies in the d shell of Co. Except in high-spin d⁵ and octahedral d³, the missing orbital term can change its couplings by up to a factor of three, or even their sign."], "structure_in_HSE06": {"in_words": "One Co lies on a 7-fold site of Hf, with 6 O at 1.92 to 2.31 Å.", "atoms_as_element_x_y_z_spin": ["Co 0.00 0.00 0.00 3.20", "O 1.54 -1.12 0.20 0.19", "O 0.97 1.46 -0.81 0.18", "O 0.63 0.65 1.80 0.15", "O -1.67 1.08 0.86 0.09", "O -0.79 -1.47 -1.53 0.05", "O -1.24 -1.60 1.12 0.04", "O -1.36 1.11 -1.84 0.03"]}, "spin_on_all_atoms_by_element": {"HSE06": {"Co": 3.2, "Hf": 0.02, "O": 0.78}, "DD-PBE0": {"Co": 3.17, "Hf": 0.02, "O": 0.81}, "r²SCAN": {"Co": 3.07, "Hf": 0.02, "O": 0.91}, "PBEsol": {"Co": 2.94, "Hf": 0.04, "O": 1.02}}, "isotopes": {"⁵⁹Co": {"I": "7/2", "γ/2π_MHz/T": 10.077, "Q_barn": 0.42, "natural_abundance_percent": 100.0, "tests_on_radicals": {"with pure d spin": {"all_electron_a_in_HSE06_MHz": -307, "VASP's_error_percent": {"HSE06": 6, "r²SCAN": 34, "PBEsol": 7}}}}, "¹⁷O": {"I": "5/2", "γ/2π_MHz/T": -5.774, "Q_barn": -0.0256, "natural_abundance_percent": 0.038, "tests_on_radicals": {"with s-like spin": {"all_electron_a_in_HSE06_MHz": -275, "VASP's_error_percent": {"HSE06": 3, "r²SCAN": 15, "PBEsol": 6}}, "with pure p spin": {"all_electron_a_in_HSE06_MHz": -58.8, "VASP's_error_percent": {"HSE06": 5, "r²SCAN": 69, "PBEsol": 19}}, "VASP's_error_in_b_in_HSE06_percent": 2}}, "¹⁷⁷Hf": {"I": "7/2", "γ/2π_MHz/T": 1.728, "Q_barn": 3.37, "natural_abundance_percent": 18.6, "tests_on_radicals": {"with pure d spin": "none", "with s-like spin": {"all_electron_a_in_HSE06_MHz": 511, "VASP's_error_percent": {"HSE06": 10, "r²SCAN": 10, "PBEsol": 12}}, "VASP's_error_in_b_in_HSE06_percent": -7}}}, "about_the_shells": "No symmetry was imposed on the runs. The approximate point group has those of the crystal's operations that keep the nearby atoms within 0.07 Å (0.2 Å in a flexible network, if its bonds match), and the main spins and their couplings within 15%, in HSE06 or on a mesh if one was run. Spins and tensors are averaged over it, since the supercell and its k-point often have less symmetry than the defect. Where they split like nuclei by more than that, the group found is too low. A shell is the nuclei of one element that lie about as far from the defect's middle and whose principal values match within about 5% of the largest, by symmetry or by chance. Its values are their mean, and its place, neighbours and axis are those of one of them. Only the defect's own atoms, those with the most spin and the most strongly coupled are given, and none that lies nearly as close to the defect's image in the next cell. The values are for one frozen structure, whose spin can be gathered on fewer atoms than ESR finds. A real centre that hops or tunnels between like distortions shows their average, and one on another of the host's sites may differ.", "approximate_point_group": "C1", "shells": [{"nucleus": "⁵⁹Co", "count": 1, "role": "the defect's own and the one with the most spin in HSE06", "place_Å": "0.00 0.00 0.00", "neighbours": "5 O at 1.92 to 2.26 Å", "spin_on_each_atom": {"HSE06": 3.199, "DD-PBE0": 3.173, "r²SCAN": 3.068, "PBEsol": 2.936}, "spin_in_its_sphere_in_HSE06": {"s": 0.001, "p": 0.018, "d": 3.147}, "isotropic_a_MHz": {"HSE06": -170, "DD-PBE0": -166, "r²SCAN": -141, "PBEsol": -126}, "core's_part_of_a_in_HSE06_MHz": -208, "axial_b_MHz": {"HSE06": 42.4, "DD-PBE0": 41.8, "r²SCAN": 36.9, "PBEsol": 35.6}, "principal_values_in_HSE06_MHz": [-246, -179, -85.2], "axis_of_b_in_HSE06": "-0.30 0.95 -0.12", "quadrupole_coupling_eQVzz/h_MHz": {"HSE06": 184, "DD-PBE0": 181, "r²SCAN": 156, "PBEsol": 149}, "η_in_HSE06": 0.97}, {"nucleus": "¹⁷O", "count": 1, "place_Å": "1.54 -1.12 0.20", "from_the_nearest_atom_with_the_most_spin_Å": 1.92, "neighbours": "1 Co at 1.92 Å and 2 Hf at 2.04 to 2.12 Å", "spin_on_each_atom": {"HSE06": 0.188, "DD-PBE0": 0.192, "r²SCAN": 0.208, "PBEsol": 0.216}, "spin_in_its_sphere_in_HSE06": {"s": 0.01, "p": 0.157}, "isotropic_a_MHz": {"HSE06": -19.4, "DD-PBE0": -19.2, "r²SCAN": -21.6, "PBEsol": -17.4}, "core's_part_of_a_in_HSE06_MHz": 6.4, "axial_b_MHz": {"HSE06": -4.57, "DD-PBE0": -4.54, "r²SCAN": -4.48, "PBEsol": -3.9}, "principal_values_in_HSE06_MHz": [-28.6, -17.0, -12.7], "axis_of_b_in_HSE06": "0.90 -0.43 0.05", "quadrupole_coupling_eQVzz/h_MHz": {"HSE06": -2.57, "DD-PBE0": -2.53, "r²SCAN": -2.26, "PBEsol": -2.03}, "η_in_HSE06": 0.38}, {"nucleus": "¹⁷O", "count": 1, "place_Å": "0.63 0.65 1.80", "from_the_nearest_atom_with_the_most_spin_Å": 2.02, "neighbours": "1 Co at 2.02 Å and 2 Hf at 2.02 to 2.03 Å", "spin_on_each_atom": {"HSE06": 0.147, "DD-PBE0": 0.149, "r²SCAN": 0.154, "PBEsol": 0.164}, "spin_in_its_sphere_in_HSE06": {"s": 0.008, "p": 0.127}, "isotropic_a_MHz": {"HSE06": -14.8, "DD-PBE0": -14.6, "r²SCAN": -16.2, "PBEsol": -13.6}, "core's_part_of_a_in_HSE06_MHz": 5.2, "axial_b_MHz": {"HSE06": -5.96, "DD-PBE0": -5.98, "r²SCAN": -5.87, "PBEsol": -5.6}, "principal_values_in_HSE06_MHz": [-26.7, -10.1, -7.57], "axis_of_b_in_HSE06": "0.30 0.34 0.89", "quadrupole_coupling_eQVzz/h_MHz": {"HSE06": -2.03, "DD-PBE0": -2.04, "r²SCAN": -1.86, "PBEsol": -1.89}, "η_in_HSE06": 0.74}, {"nucleus": "¹⁷O", "count": 1, "place_Å": "0.97 1.46 -0.81", "from_the_nearest_atom_with_the_most_spin_Å": 1.93, "neighbours": "1 Co at 1.93 Å and 2 Hf at 2.07 to 2.12 Å", "spin_on_each_atom": {"HSE06": 0.182, "DD-PBE0": 0.188, "r²SCAN": 0.208, "PBEsol": 0.224}, "spin_in_its_sphere_in_HSE06": {"s": 0.01, "p": 0.153}, "isotropic_a_MHz": {"HSE06": -18.5, "DD-PBE0": -18.3, "r²SCAN": -20.7, "PBEsol": -16.8}, "core's_part_of_a_in_HSE06_MHz": 6.2, "axial_b_MHz": {"HSE06": 3.97, "DD-PBE0": 4.05, "r²SCAN": 4.34, "PBEsol": 4.36}, "principal_values_in_HSE06_MHz": [-25.4, -19.5, -10.5], "axis_of_b_in_HSE06": "0.67 0.03 0.74", "quadrupole_coupling_eQVzz/h_MHz": {"HSE06": -2.7, "DD-PBE0": -2.65, "r²SCAN": -2.39, "PBEsol": -2.26}, "η_in_HSE06": 0.23}, {"nucleus": "¹⁷O", "count": 1, "place_Å": "-1.67 1.08 0.86", "from_the_nearest_atom_with_the_most_spin_Å": 2.17, "neighbours": "3 Hf at 2.12 to 2.22 Å and 1 Co at 2.17 Å", "spin_on_each_atom": {"HSE06": 0.085, "DD-PBE0": 0.087, "r²SCAN": 0.098, "PBEsol": 0.107}, "spin_in_its_sphere_in_HSE06": {"s": 0.005, "p": 0.073}, "isotropic_a_MHz": {"HSE06": -9.84, "DD-PBE0": -9.83, "r²SCAN": -11.5, "PBEsol": -9.98}, "core's_part_of_a_in_HSE06_MHz": 2.95, "axial_b_MHz": {"HSE06": -3.7, "DD-PBE0": -3.75, "r²SCAN": -3.96, "PBEsol": -4.0}, "principal_values_in_HSE06_MHz": [-17.2, -6.63, -5.65], "axis_of_b_in_HSE06": "0.78 -0.48 -0.39", "quadrupole_coupling_eQVzz/h_MHz": {"HSE06": -1.3, "DD-PBE0": -1.33, "r²SCAN": -1.44, "PBEsol": -1.48}, "η_in_HSE06": 0.41}, {"nucleus": "¹⁷O", "count": 1, "place_Å": "-0.79 -1.47 -1.53", "from_the_nearest_atom_with_the_most_spin_Å": 2.26, "neighbours": "3 Hf at 2.12 to 2.21 Å and 1 Co at 2.26 Å", "spin_on_each_atom": {"HSE06": 0.054, "DD-PBE0": 0.056, "r²SCAN": 0.065, "PBEsol": 0.075}, "spin_in_its_sphere_in_HSE06": {"s": 0.004, "p": 0.047}, "isotropic_a_MHz": {"HSE06": -8.48, "DD-PBE0": -8.51, "r²SCAN": -9.85, "PBEsol": -9.15}, "core's_part_of_a_in_HSE06_MHz": 1.86, "axial_b_MHz": {"HSE06": -2.77, "DD-PBE0": -2.82, "r²SCAN": -3.08, "PBEsol": -3.23}, "principal_values_in_HSE06_MHz": [-14.0, -5.92, -5.5], "axis_of_b_in_HSE06": "0.46 0.61 0.64", "quadrupole_coupling_eQVzz/h_MHz": {"HSE06": -1.12, "DD-PBE0": -1.13, "r²SCAN": -1.13, "PBEsol": -1.27}, "η_in_HSE06": 0.43}, {"nucleus": "¹⁷O", "count": 1, "place_Å": "-1.24 -1.60 1.12", "from_the_nearest_atom_with_the_most_spin_Å": 2.31, "neighbours": "3 Hf at 2.10 to 2.19 Å and 1 Co at 2.31 Å", "spin_on_each_atom": {"HSE06": 0.045, "DD-PBE0": 0.046, "r²SCAN": 0.051, "PBEsol": 0.056}, "spin_in_its_sphere_in_HSE06": {"s": 0.004, "p": 0.039}, "isotropic_a_MHz": {"HSE06": -7.67, "DD-PBE0": -7.71, "r²SCAN": -8.68, "PBEsol": -8.2}, "core's_part_of_a_in_HSE06_MHz": 1.52, "axial_b_MHz": {"HSE06": -2.45, "DD-PBE0": -2.47, "r²SCAN": -2.59, "PBEsol": -2.58}, "principal_values_in_HSE06_MHz": [-12.6, -5.33, -5.12], "axis_of_b_in_HSE06": "0.55 0.71 -0.44", "quadrupole_coupling_eQVzz/h_MHz": {"HSE06": -1.23, "DD-PBE0": -1.25, "r²SCAN": -1.32, "PBEsol": -1.39}, "η_in_HSE06": 0.31}, {"nucleus": "¹⁷⁷Hf", "count": 1, "place_Å": "2.73 -2.60 -0.55", "from_the_nearest_atom_with_the_most_spin_Å": 3.81, "neighbours": "7 O at 2.04 to 2.26 Å", "spin_on_each_atom": {"HSE06": 0.008, "DD-PBE0": 0.008, "r²SCAN": 0.009, "PBEsol": 0.012}, "spin_in_its_sphere_in_HSE06": {"s": 0.001, "p": 0.001, "d": 0.007}, "isotropic_a_MHz": {"HSE06": 6.15, "DD-PBE0": 6.34, "r²SCAN": 6.44, "PBEsol": 7.22}, "axial_b_MHz": {"HSE06": 0.53, "DD-PBE0": 0.54, "r²SCAN": 0.53, "PBEsol": 0.58}, "principal_values_in_HSE06_MHz": [7.2, 5.65, 5.6], "axis_of_b_in_HSE06": "-0.57 0.74 0.35"}], "agreement_between_methods": {"about": "Each is against HSE06. The overlap is 1 − Σ|s − s′|/Σ(|s| + |s′|) over all atoms, and is 1 where their spins are the same. The counts and the mean are over the shells above that have a principal value of 5 MHz or more in HSE06, and the mean is of the changes' sizes, in the principal value whose axis lies nearest to that of HSE06's largest. DD-PBE0 has nearly HSE06's share of exact exchange in this host, so their agreement is little test.", "DD-PBE0": {"overlap_of_the_atoms'_spins": 0.99, "shells_with_the_same_sign_of_a": "8 of 8", "same_strongest_shell": true, "mean_change_in_the_largest_principal_value_percent": 1}, "r²SCAN": {"overlap_of_the_atoms'_spins": 0.97, "shells_with_the_same_sign_of_a": "8 of 8", "same_strongest_shell": true, "mean_change_in_the_largest_principal_value_percent": 10}, "PBEsol": {"overlap_of_the_atoms'_spins": 0.93, "shells_with_the_same_sign_of_a": "8 of 8", "same_strongest_shell": true, "mean_change_in_the_largest_principal_value_percent": 11}}, "host_crystal": {"space_group": "P2_1/c", "primitive_cell_Å": ["5.1136 0.0000 -0.0068", "0.0000 5.1816 0.0000", "-0.8647 0.0000 5.2237"], "supercell_matrix": [[-1, 2, -1], [1, 2, 1], [2, -1, -1]], "nearest_image_Å": 12.4}, "run_times": ["a rough start in PBEsol or PBEsol+U, an HSE06 relaxation, and the couplings in HSE06 and then in the three other methods, in VASP (144 atoms): 10,181 s on 16 vCPUs (AMD EPYC)."]}